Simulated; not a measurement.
{"formula": "CdAu2O4", "space_group": "I4_1/a", "property": "Mössbauer parameters", "of": {"nucleus": "197Au"}, "method": {"name": "r²SCAN", "program": "dft", "known_error": "Those of linear gold(I) were 11 to 38% too small, and those of square-planar gold(III) up to 1.9 mm/s off, most of all where the measured one is near zero."}, "notes": ["Spin–orbit coupling is left out, which can move the gradients at and beside Au. In our tests it moved some heavy elements' by next to nothing, and Bi's in Bi₂Se₃ by over half.", "Where the asymmetry is near 1, the signs and Vzz's axis say little.", "The remaining notes are on the crystal's structure and ground state.", "The gap of an oxide of Zn, Cd, In or tetravalent Sn in r²SCAN is often half the real one."], "values": {"sites": {"Au": {"isomer_shift_mm_per_s": null, "quadrupole_splitting_mm_per_s": 1.29, "Vzz_1e21_V_per_m2": 10.8, "asymmetry": 0.89, "Vzz_axis": "at 67° to its shortest bond (to O)"}}}, "structure": {"origin_choice": 2, "cell": {"a": 5.941, "c": 10.09}, "sites": [["Cd", "4a", 0, 0.25, 0.125], ["Au", "8d", 0, 0, 0.5], ["O", "16f", 0.1634, 0.0482, 0.3281]], "relaxed_in": "r²SCAN", "starting_structure": "a guess, made by putting other elements into another crystal's structure, and relaxing or resizing it with learned potentials"}, "ground_state": {"method": "r²SCAN", "program": "dft", "energy_above_hull_meV_per_atom": 0, "magnetic_order": "none"}, "notes_on_the_results": {"notes": ["The parameters are for atoms at rest. Velocities are for the γ ray of 77.3 keV. The splitting has the sign of eQVzz, for the ground level's tabulated quadrupole moment Q of +547 mb (Stone, IAEA, INDC(NDS)-0833, 2021).", "At Au the isomer shift comes out as +1.40 mm/s.", "By Löwdin's projections in the DFT code, Au's d orbitals hold 9.01 electrons, and dxy + dx²−y² − (dxz + dyz)/2 − dz² is −0.47, with z along the axis of Vzz. These counts move charge from anions to cations, so they compare only between sites with like neighbours, and to about 0.03 electron. A positive imbalance makes Vzz more positive, but uneven p orbitals, which aren't counted, often outweigh it.", "The isomer shift is against a source in Pt, from the density at the nucleus by a straight line that is fitted to the measured shifts of 12 sites. It misses those by nearly a fifth of their range, so the shift isn't given as a value."]}, "run_times": {"this_property": ["r²SCAN single point with electric field gradients (14 atoms, 245 k-points): 26 s on 4 vCPUs (Intel Xeon).", "r²SCAN single point (14 atoms, 245 k-points): 26 s on 4 vCPUs (Intel Xeon).", "Together these used 3.5 vCPU-minutes."]}}